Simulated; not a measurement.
{"formula": "Ba4Pd2O", "space_group": "I4/mmm", "property": "optical response and colour of a metal", "method": {"name": "r²SCAN", "program": "dft", "known_error": "In our tests on 21 metals, its reflectance near 633 nm missed the measured one by 4 percentage points in the median, but by 19 to 28 in copper, TiN and AuAl₂, and in an earlier test by 38 in VN."}, "notes": ["The spectrum is that of independent particles, without local fields or spin–orbit coupling. The free electrons' damping isn't calculated, but taken as 0.1 eV. The transitions between bands are smeared by 0.1 eV, and their lifetimes, which would smooth peaks and dips, are left out.", "A reflectance is a flat surface's at normal incidence, and the colour is that of its mirror reflection in daylight. They and ε are means over polarisations. The film is free-standing and has that mean ε, and the sunlight is AM1.5G. The sphere is far smaller than the wavelength, and a value for a range is a mean over photon energy. The dip is the lowest clear local minimum from 390 to 750 nm, and its place is only rough.", "The lowest plasmon is taken as the first energy at which ε₁ rises through zero with an ε₂ under 2, or under 5 if that zero is sharp. The strongest peak of energy loss can lie far higher."], "values": {"unscreened_plasma_energy_of_free_electrons_eV": 2.82, "least_unscreened_plasma_energy_over_polarisations_eV": 1.99, "polarisation_of_plasmon_and_onset": "across c", "lowest_plasmon_eV": 1.45, "interband_onset_eV": null, "width_of_clear_window_above_plasmon_eV": 0.0, "reflectance_percent": {"450 nm": 36, "550 nm": 41, "633 nm": 37, "650 nm": 36}, "permittivity_at_633_nm": {"ε1": 6.2, "ε2": 10}, "dip_in_reflectance": {"wavelength_nm": 440, "reflectance_percent": 35}, "interband_ε2": {"0.5 eV": 36, "0.75 eV": 23, "1 eV": 11, "1.25 eV": 3.8, "1.5 eV": 3.0, "2 eV": 11, "3 eV": 7.8, "5 eV": 3.5}, "colour_CIELAB": {"L*": 70, "a*": -4, "b*": 3, "C*": 5}, "sunlight_absorbed_by_an_opaque_piece_percent": 56, "daylight_through_a_10_nm_film_percent": 40, "width_of_hyperbolic_range_eV": 0.03, "absorption_of_a_small_sphere_in_water_um2_per_um3": {"400 to 700 nm": 23, "700 to 1350 nm": 14}, "mean_interband_ε2_from_800_to_2500_nm": 14}, "structure": {"cell": {"a": 5.21, "c": 16.55}, "sites": [["Ba", "4c", 0, 0.5, 0], ["Ba", "4e", 0, 0, 0.1783], ["Pd", "4e", 0, 0, 0.3676], ["O", "2a", 0, 0, 0]], "relaxed_in": "r²SCAN", "starting_structure": "a calculated one from the Alexandria database"}, "ground_state": {"method": "r²SCAN", "program": "dft", "energy_above_hull_meV_per_atom": 79, "magnetic_order": "none"}, "notes_on_the_results": {"notes": ["The free electrons' plasma energy is 2.82 eV (3.1 across c and 2.0 along c). The plasmon is given for light polarised across c, where the crystal conducts best. With the transitions between bands, the lowest plasmon lies at 1.45 eV, where that polarisation's ε₁ rises through zero and ε₂, with the free electrons' part, is 2.7. With such a loss a zero counts only if its width is under a fifth of its energy, and this one's width is 0.16 eV, which depends on the assumed damping. By axis, the lowest plasmons are: 1.45 eV across c and 7.26 eV (a zero at 0.29 eV is too damped) along c.", "Up to 8 eV, the mean ε₂ of the transitions between bands has a local peak of 11 at 2.1 eV. For light polarised across c, the ε₂ of the transitions between bands is already over 1 at 0.3 eV, the lowest energy that is looked at, so no onset is given. It is over 1 at the plasmon, so no clear window, in which it would stay under 1, opens there.", "At 633 nm, depending on the polarisation, it reflects 39% across c and 35% along c, a contrast of 4 points.", "Between 0.5 and 5 eV, a small sphere of it in water absorbs with its most prominent peak at 1.36 eV, where its cross-section for each volume is 33 μm² per μm³ and ε is −3.0 + 3.0i for the polarisation that absorbs most. By 5 eV that cross-section has risen further, to 65. The sphere's plasmon needs ε₁ near −3.5 and a small ε₂.", "From 6.09 eV to 7.25 eV, ε₁ is negative for one polarisation and positive for another, and that is the widest of several such stretches. But to count as hyperbolic it has to be larger in size than ε₂ in both, and no such range is 0.05 eV wide. Within that stretch it comes nearest at 6.93 eV, where ε is 0.50 + 1.6i across c and −0.52 + 1.6i along c."]}, "run_times": {"this_property": ["r²SCAN single point with independent-particle optics (7 atoms, 288 k-points, 144-point k-mesh for the optics, 133 bands, k·p interpolation between the k-points): 50 s on 4 vCPUs (AMD EPYC)."]}}